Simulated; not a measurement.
{"material": "amorphous SiO₂/largely crystalline HfO₂ with an oxide layer of 75% Sr and 25% Ti", "family": "dipole layers between amorphous silica and largely crystalline hafnia", "design": {"dopant": "Ti", "codopant": "Sr", "share": 75}, "added_cations_1e14_per_cm2": {"Sr": 5.44, "Ti": 1.81}, "method": "Learned potentials made this structure. NEP89 quenched the two films, and PET-MAD relaxed them, and then, with every mass set to 25 u, melted the middle of the stack at 5000 K, held it at 3200 K for 4.5 ps, cooled it to 1400 K in 9 ps and then to 100 K, and relaxed it. r²SCAN at 500 eV (PAW, Γ point, dipole correction) then relaxed it for up to 12 steps, towards 0.12 eV/Å. Atoms tagged 0 stayed where the potentials put them, and those tagged 2 moved as one body. The undoped stacks' and crystalline oxides' values were calculated beforehand in the DFT code, with the same PAW files. A threshold shift is the vacuum step of a blank, which is the same stack with a layer of HfO₂, less this stack's.", "check_against_measurements": "This method missed its check: for six elements, differences between mean shifts were 0.32 V off, where 0.25 was allowed and predicting no change gives 0.44. That supports a large change's direction, and not its size. The other quantities are unchecked. Measured with Sr alone, in other stacks: the most negative of five caps of unknown dose (Kirsch et al., Applied Physics Letters, 2008), whose shifts were 0.25 to 0.6 V in size (Sivasubramani et al., VLSI Symposium 2007). Measured with Ti alone, in other stacks: about +0.25 V for 1 nm of its oxide (Maeng et al., Applied Physics Letters 96, 082905, 2010).", "limits": "There is no silicon channel, gate metal or fixed charge, and the layer was put at the interface by hand. The potentials have no explicit long-range electrostatics. PET-MAD's energies favour large dipoles more than r²SCAN's do, so it probably exaggerates differences between layers. The slab's free faces can set its gap. The melt's height is fixed by an assumed volume for each oxide, which the added thickness mostly repeats.", "note": "This is one small glass. Its step scatters from glass to glass by 0.6 to 1.2 V, depending on the layer, so only the mean of many is a prediction. A state's shares are as the DFT code divides it among the atoms, and another division would give other shares.", "zero_of_the_shifts": "The blank only adds HfO₂ to HfO₂, which should shift nothing, yet its vacuum step lies 0.26 ± 0.05 V from that of the stack with no layer, for an unknown cause. So the zero of these shifts is unsure by about that much, and those from the blank were mostly more negative than the measured ones.", "threshold_shift_of_all_cells_V": {"mean": -0.927, "standard_error": 0.08, "cells": 128, "mean_from_the_stack_with_no_layer": -0.662}, "r2SCAN": {"vacuum_step_hafnia_less_silica_eV": -0.344, "slab_gap_eV": 3.822, "highest_filled_state_shares": {"O": 0.95, "Si": 0.0, "Hf": 0.05, "Sr": 0.0, "Ti": 0.0}, "lowest_empty_state_shares": {"O": 0.22, "Si": 0.0, "Hf": 0.03, "Sr": 0.0, "Ti": 0.74}, "threshold_shift_V": -1.352, "largest_force_left_eV_per_angstrom": 0.174, "dopants": {"Sr": {"effective_coordination_number": 5.0, "oxygen_bond_angstrom": 2.499, "share_of_its_oxygens_on_Si": 0.6, "share_of_its_oxygens_on_Hf": 0.56}, "Ti": {"effective_coordination_number": 4.56, "oxygen_bond_angstrom": 1.88, "share_of_its_oxygens_on_Si": 0.4, "share_of_its_oxygens_on_Hf": 0.6}}, "Si_O_Si_bridges": 40, "oxygens_on_one_Si": 16, "O_O_bonds": 0}, "structure_from_the_learned_potentials": {"cell_angstrom": [10.5, 10.5, 29.0], "elements": "O O O O O Si Si O O O O O O O Si O O Si O O O Si Si Si Si O O Si O O O Si O Si O O O O O O O Si O O O Si O Si O O Si Si O O Si O Si O O Si Si O O O Si O Si O O Si O Si O O O O Hf Hf O Hf Hf O O O O O O O O Hf O O Hf Hf O Hf O Hf Hf O O O Hf O Hf Hf O Hf O Hf O O O O Hf O Hf Hf O Hf O Hf O Hf O O O O O O O O O O O O O O O Hf Hf Hf O O O O O O O Sr Sr Sr O Sr O O O Ti Ti Sr Sr O", "tags": "000100001100000111100001011101001111100100100110101111101101001110011110211212212211111222212122211111211222112122121222111211122212112221212112111111111111111111", "positions_angstrom": [[8.595, 2.858, 5.236], [7.49, 2.323, 7.547], [4.572, 2.184, 7.831], [4.05, 3.042, 15.477], [8.938, 7.068, 8.488], [7.246, 3.088, 6.138], [4.482, 1.883, 6.242], [7.182, 4.684, 6.42], [7.999, 3.036, 11.65], [3.507, 0.916, 9.824], [0.291, 10.341, 7.901], [3.583, 8.041, 5.784], [9.866, 8.601, 6.195], [5.073, 6.066, 6.349], [10.054, 2.414, 5.839], [1.791, 5.789, 12.441], [3.422, 7.832, 12.942], [4.98, 1.411, 9.153], [5.901, 2.284, 10.131], [5.875, 2.416, 5.558], [7.478, 7.368, 6.386], [3.532, 6.531, 6.388], [8.811, 2.454, 8.469], [4.029, 9.144, 12.253], [6.568, 6.095, 6.923], [8.829, 3.808, 9.323], [0.242, 9.407, 13.095], [8.72, 4.301, 16.772], [2.935, 6.519, 7.909], [3.432, 4.798, 9.877], [10.207, 0.818, 5.501], [3.209, 9.513, 6.372], [1.995, 3.004, 13.623], [9.911, 8.79, 11.837], [1.048, 9.562, 15.804], [8.528, 4.551, 15.214], [8.975, 1.152, 9.38], [2.65, 5.409, 5.575], [6.499, 6.269, 8.544], [5.397, 10.328, 8.932], [4.184, 0.282, 5.997], [2.167, 3.931, 6.116], [1.056, 5.799, 9.74], [8.343, 9.506, 8.013], [10.048, 2.59, 7.449], [7.686, 6.834, 9.529], [9.422, 2.793, 16.911], [9.527, 10.202, 8.911], [7.806, 5.693, 10.707], [0.786, 3.398, 5.412], [2.519, 3.322, 15.12], [10.331, 9.6, 14.727], [9.955, 9.524, 10.342], [3.715, 8.846, 10.578], [0.658, 5.891, 11.335], [2.064, 4.099, 7.75], [3.85, 9.848, 9.325], [3.628, 0.038, 12.816], [1.741, 9.798, 5.777], [8.676, 4.287, 10.842], [8.673, 8.107, 7.219], [3.147, 9.31, 7.974], [10.317, 7.268, 11.51], [5.672, 8.824, 12.257], [7.045, 9.241, 11.527], [3.262, 2.797, 5.711], [2.335, 5.307, 8.821], [7.096, 8.188, 10.221], [7.115, 0.364, 11.356], [6.721, 1.949, 11.546], [8.363, 8.831, 12.341], [0.245, 10.005, 6.311], [3.868, 2.729, 23.697], [4.774, 2.745, 19.917], [4.479, 5.076, 17.83], [1.426, 2.728, 23.758], [8.942, 0.799, 19.647], [2.576, 4.478, 23.332], [9.076, 7.977, 21.743], [0.92, 9.477, 18.123], [10.487, 6.227, 22.233], [9.116, 9.733, 23.693], [2.599, 6.149, 19.445], [9.788, 5.163, 17.677], [9.99, 0.599, 17.918], [4.948, 9.75, 20.154], [2.198, 4.977, 15.313], [9.116, 2.732, 23.696], [6.674, 2.73, 23.75], [2.574, 0.977, 23.331], [6.355, 0.98, 21.932], [9.269, 8.413, 15.109], [7.822, 4.479, 23.324], [3.34, 4.242, 19.635], [1.426, 9.726, 23.756], [10.489, 2.729, 22.227], [9.078, 0.986, 21.74], [0.913, 2.457, 17.939], [3.445, 0.819, 19.558], [10.232, 6.308, 20.138], [7.702, 6.114, 19.794], [2.217, 7.937, 17.703], [2.575, 7.976, 23.333], [4.644, 0.452, 17.921], [2.743, 5.994, 17.129], [5.237, 6.23, 22.223], [6.351, 4.48, 21.933], [7.822, 7.979, 23.325], [1.381, 2.54, 16.001], [8.327, 1.001, 16.436], [3.828, 0.98, 21.746], [10.273, 9.659, 20.037], [6.675, 6.23, 23.749], [3.868, 9.732, 23.703], [8.86, 7.947, 19.696], [3.826, 7.984, 21.746], [3.574, 7.879, 19.607], [7.825, 0.98, 23.323], [1.104, 0.979, 21.942], [10.49, 9.727, 22.226], [2.023, 0.749, 17.948], [9.126, 4.768, 19.55], [2.196, 2.52, 19.749], [5.238, 2.729, 22.224], [5.086, 6.323, 20.116], [7.058, 6.666, 16.389], [9.869, 2.757, 19.797], [1.102, 4.48, 21.946], [1.428, 6.227, 23.764], [3.871, 6.23, 23.7], [2.017, 4.2, 17.955], [6.676, 9.73, 23.751], [4.882, 8.017, 18.062], [9.722, 8.244, 17.846], [9.073, 4.485, 21.741], [3.824, 4.484, 21.743], [9.116, 6.229, 23.704], [7.718, 9.726, 20.034], [1.103, 7.974, 21.944], [6.226, 9.78, 18.551], [5.237, 9.73, 22.227], [6.2, 6.252, 18.337], [7.299, 8.01, 18.404], [6.353, 7.981, 21.934], [2.381, 9.551, 19.725], [9.544, 0.547, 14.838], [3.56, 6.989, 15.514], [5.789, 2.339, 12.74], [7.253, 9.694, 16.558], [3.479, 2.356, 12.024], [6.15, 4.024, 14.474], [4.679, 6.327, 11.018], [7.034, 2.134, 15.683], [5.505, 2.685, 17.458], [4.431, 5.279, 13.218], [7.431, 4.358, 17.87], [7.374, 1.129, 18.391], [3.077, 6.174, 13.875], [8.184, 8.045, 16.554], [3.512, 9.402, 15.899], [10.134, 2.956, 14.174], [10.058, 4.641, 11.601]]}, "structure_after_r2SCAN": {"cell_angstrom": [10.5, 10.5, 29.0], "elements": "O O O O O Si Si O O O O O O O Si O O Si O O O Si Si Si Si O O Si O O O Si O Si O O O O O O O Si O O O Si O Si O O Si Si O O Si O Si O O Si Si O O O Si O Si O O Si O Si O O O O Hf Hf O Hf Hf O O O O O O O O Hf O O Hf Hf O Hf O Hf Hf O O O Hf O Hf Hf O Hf O Hf O O O O Hf O Hf Hf O Hf O Hf O Hf O O O O O O O O O O O O O O O Hf Hf Hf O O O O O O O Sr Sr Sr O Sr O O O Ti Ti Sr Sr O", "tags": "000100001100000111100001011101001111100100100110101111101101001110011110211212212211111222212122211111211222112122121222111211122212112221212112111111111111111111", "positions_angstrom": [[8.595, 2.858, 5.236], [7.49, 2.323, 7.547], [4.572, 2.184, 7.831], [3.632, 2.512, 14.997], [8.938, 7.068, 8.488], [7.246, 3.088, 6.138], [4.482, 1.883, 6.242], [7.182, 4.684, 6.42], [7.943, 2.999, 11.61], [3.505, 0.891, 9.866], [0.291, 10.341, 7.901], [3.583, 8.041, 5.784], [9.866, 8.601, 6.195], [5.073, 6.066, 6.349], [10.054, 2.414, 5.839], [1.578, 5.784, 12.389], [3.647, 7.377, 12.666], [4.944, 1.413, 9.162], [5.901, 2.294, 10.091], [5.875, 2.416, 5.558], [7.478, 7.368, 6.386], [3.532, 6.531, 6.388], [8.811, 2.454, 8.469], [4.024, 8.854, 12.22], [6.568, 6.095, 6.923], [8.739, 3.827, 9.276], [0.22, 9.121, 13.002], [8.525, 3.796, 16.513], [2.935, 6.519, 7.909], [3.437, 4.813, 9.847], [10.207, 0.818, 5.501], [3.209, 9.513, 6.372], [1.55, 2.753, 13.299], [9.853, 8.665, 11.718], [0.719, 9.221, 15.641], [8.407, 4.194, 14.982], [9.005, 1.164, 9.386], [2.65, 5.409, 5.575], [6.499, 6.269, 8.544], [5.382, 10.336, 8.92], [4.184, 0.282, 5.997], [2.167, 3.931, 6.116], [0.998, 5.727, 9.661], [8.343, 9.506, 8.013], [10.048, 2.59, 7.449], [7.684, 6.832, 9.521], [9.067, 2.247, 16.598], [9.527, 10.202, 8.911], [7.71, 5.664, 10.698], [0.786, 3.398, 5.412], [2.106, 2.983, 14.808], [10.047, 9.232, 14.541], [9.98, 9.508, 10.306], [3.705, 8.812, 10.553], [0.53, 5.811, 11.221], [2.064, 4.099, 7.75], [3.851, 9.829, 9.331], [3.43, -0.459, 13.048], [1.741, 9.798, 5.777], [8.582, 4.26, 10.803], [8.673, 8.107, 7.219], [3.147, 9.31, 7.974], [10.114, 7.15, 11.277], [5.679, 8.854, 12.224], [7.023, 9.233, 11.462], [3.262, 2.797, 5.711], [2.335, 5.307, 8.821], [7.074, 8.185, 10.166], [7.134, 0.342, 11.244], [6.686, 1.898, 11.492], [8.333, 8.799, 12.256], [0.245, 10.005, 6.311], [3.448, 2.262, 23.368], [4.426, 2.28, 19.577], [4.246, 4.672, 17.378], [1.006, 2.261, 23.428], [8.53, 0.342, 19.309], [2.156, 4.011, 23.002], [8.656, 7.51, 21.414], [0.539, 9.069, 17.832], [10.067, 5.76, 21.904], [8.697, 9.266, 23.364], [2.257, 5.699, 19.031], [9.701, 4.424, 17.49], [9.52, 0.066, 17.588], [4.541, 9.292, 19.817], [1.983, 4.639, 15.046], [8.696, 2.265, 23.366], [6.255, 2.263, 23.421], [2.155, 0.511, 23.001], [5.936, 0.513, 21.603], [9.003, 8.008, 14.818], [7.402, 4.012, 22.995], [3.042, 3.815, 19.322], [1.006, 9.259, 23.427], [10.069, 2.262, 21.898], [8.658, 0.519, 21.41], [0.546, 2.162, 17.656], [3.028, 0.424, 19.254], [9.83, 5.847, 19.812], [7.318, 5.684, 19.473], [1.876, 7.552, 17.435], [2.155, 7.51, 23.004], [4.225, 0.01, 17.597], [2.473, 5.615, 16.84], [4.817, 5.763, 21.894], [5.932, 4.013, 21.604], [7.402, 7.512, 22.996], [0.963, 2.224, 15.685], [7.916, 0.554, 16.125], [3.408, 0.513, 21.416], [9.86, 9.196, 19.723], [6.256, 5.763, 23.419], [3.449, 9.265, 23.373], [8.485, 7.497, 19.36], [3.407, 7.517, 21.417], [3.175, 7.484, 19.282], [7.405, 0.513, 22.993], [0.684, 0.512, 21.612], [10.071, 9.26, 21.897], [1.582, 0.412, 17.703], [8.72, 4.293, 19.285], [1.822, 2.166, 19.513], [4.818, 2.262, 21.895], [4.677, 5.802, 19.771], [6.716, 6.228, 16.004], [9.485, 2.276, 19.497], [0.682, 4.013, 21.616], [1.008, 5.76, 23.434], [3.451, 5.763, 23.37], [1.905, 3.683, 17.573], [6.256, 9.264, 23.422], [4.527, 7.56, 17.774], [9.367, 7.748, 17.517], [8.653, 4.019, 21.411], [3.404, 4.017, 21.414], [8.697, 5.762, 23.375], [7.306, 9.266, 19.695], [0.684, 7.507, 21.615], [5.834, 9.33, 18.23], [4.817, 9.264, 21.898], [5.849, 5.838, 18.024], [6.947, 7.576, 18.036], [5.933, 7.514, 21.605], [1.982, 9.152, 19.431], [9.192, 0.13, 14.562], [3.295, 6.71, 15.276], [5.781, 2.186, 12.719], [6.851, 9.249, 16.203], [3.452, 1.884, 12.37], [5.984, 3.933, 14.494], [4.908, 5.986, 11.035], [6.69, 1.789, 15.4], [5.078, 2.213, 17.098], [4.252, 4.836, 13.076], [7.202, 3.964, 17.538], [6.943, 0.692, 18.066], [2.944, 5.849, 13.678], [7.827, 7.623, 16.208], [3.183, 9.175, 15.6], [9.748, 2.492, 13.839], [9.978, 4.564, 11.511]]}, "run_times": ["melt and quench of 2 cells with the learned potential PET-MAD, 64 runs (162 atoms): 2,042 to 5,028 s each on 4 vCPUs (AMD EPYC, Intel Xeon).", "r²SCAN relaxation, 128 runs (162 atoms): 118 to 1,230 s each on 16 vCPUs (AMD EPYC, Intel Xeon).", "HSE06 single point, 4 runs (162 atoms): 370 to 527 s each on 16 vCPUs (AMD EPYC)."]}